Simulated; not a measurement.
{"formula": "Sc2Rh2Zn", "space_group": "Immm", "property": "optical response and colour of a metal", "method": {"name": "r²SCAN", "program": "dft", "known_error": "In our tests on 21 metals, its reflectance near 633 nm missed the measured one by 4 percentage points in the median, but by 19 to 28 in copper, TiN and AuAl₂, and in an earlier test by 38 in VN."}, "notes": ["The spectrum is that of independent particles, without local fields or spin–orbit coupling. The free electrons' damping isn't calculated, but taken as 0.1 eV. The transitions between bands are smeared by 0.1 eV, and their lifetimes, which would smooth peaks and dips, are left out.", "A reflectance is a flat surface's at normal incidence, and the colour is that of its mirror reflection in daylight. They and ε are means over polarisations. The film is free-standing and has that mean ε, and the sunlight is AM1.5G. The sphere is far smaller than the wavelength, and a value for a range is a mean over photon energy. The dip is the lowest clear local minimum from 390 to 750 nm, and its place is only rough.", "The lowest plasmon is taken as the first energy at which ε₁ rises through zero with an ε₂ under 2, or under 5 if that zero is sharp. The strongest peak of energy loss can lie far higher. Over 8 eV ε₁ often grazes zero, so the plasmon can be many eV wide, and another zero could have counted. Its energy hasn't been tested against measurement."], "structure": {"cell": {"a": 4.048, "b": 5.667, "c": 7.527}, "sites": [["Sc", "4i", 0, 0, 0.2965], ["Rh", "4g", 0, 0.2663, 0], ["Zn", "2b", 0, 0.5, 0.5]], "relaxed_in": "r²SCAN", "starting_structure": "a calculated one from the Alexandria database"}, "values": {"unscreened_plasma_energy_of_free_electrons_eV": 4.46, "least_unscreened_plasma_energy_over_polarisations_eV": 3.44, "polarisation_of_plasmon_and_onset": "along a", "lowest_plasmon_eV": 11.99, "interband_onset_eV": null, "reflectance_percent": {"450 nm": 48, "550 nm": 48, "633 nm": 49, "650 nm": 49}, "permittivity_at_633_nm": {"ε1": 4.8, "ε2": 16}, "dip_in_reflectance": {"wavelength_nm": 510, "reflectance_percent": 47}, "interband_ε2": {"0.5 eV": 36, "0.75 eV": 41, "1 eV": 36, "1.25 eV": 18, "1.5 eV": 13, "2 eV": 16, "3 eV": 18, "5 eV": 8.3}, "colour_CIELAB": {"L*": 75, "a*": 1, "b*": 0, "C*": 1}, "sunlight_absorbed_by_an_opaque_piece_percent": 44, "daylight_through_a_10_nm_film_percent": 27, "width_of_hyperbolic_range_eV": 0.0, "absorption_of_a_small_sphere_in_water_um2_per_um3": {"400 to 700 nm": 14, "700 to 1350 nm": 6.5}, "mean_interband_ε2_from_800_to_2500_nm": 30}, "ground_state": {"method": "r²SCAN", "program": "dft", "energy_above_hull_meV_per_atom": 95, "magnetic_order": "none"}, "notes_on_the_results": {"notes": ["The free electrons' plasma energy is 4.46 eV (5.6 along a, 3.4 along b and 4.0 along c). The plasmon is given for light polarised along a, where the crystal conducts best. That polarisation's ε₁ first rises through zero at 2.43 eV, but with an ε₂ of 12 that is too damped to count as a plasmon. The lowest zero that is sharp, or has little loss, is the plasmon at 11.99 eV.", "Up to 8 eV, the mean ε₂ of the transitions between bands has local peaks of 45 at 0.8 eV and 20 at 3.2 eV. For light polarised along a, the ε₂ of the transitions between bands is already over 1 at 0.3 eV, the lowest energy that is looked at, so no onset is given. A clear window, in which it stays under 1 just above the plasmon, is looked for only where the plasmon lies under 5 eV.", "At 633 nm, by axis, ε is −3.7 + 14i along a, 11 + 19i along b and 7.3 + 15i along c. Depending on the polarisation, it reflects 53% along a, 48% along b and 44% along c, a contrast of 9 points.", "The absorption of a small sphere of it in water has no strong, clear peak between 0.5 and 5 eV, but rises to 64 μm² per μm³ by 5 eV. The sphere's plasmon needs ε₁ near −3.5 and a small ε₂.", "From 1.32 eV to 2.42 eV, ε₁ is negative for one polarisation and positive for another, and that is the widest of several such stretches. But to count as hyperbolic it has to be larger in size than ε₂ in both, and no such range is 0.05 eV wide. Within that stretch it comes nearest at 1.65 eV, where ε is −7.8 + 13i along a, 7.1 + 17i along b and 8.0 + 13i along c."]}, "run_times": {"this_property": ["r²SCAN single point with independent-particle optics (5 atoms, 768 k-points, 384-point k-mesh for the optics, 82 bands, k·p interpolation between the k-points): 77 s on 4 vCPUs (Intel Xeon)."]}}